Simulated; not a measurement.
{"formula": "GeNb2O6", "space_group": "C2/c", "property": "effective masses", "method": {"name": "r²SCAN without spin–orbit coupling or phonons, as the bare bands' conductivity masses, averaged over each edge's carriers at 300 K", "program": "The DFT code and BoltzTraP2 26.3.1", "known_error": "In our tests against HSE06 with spin–orbit coupling, r²SCAN's mean masses were 8% off for the electrons of 12 semiconductors and 13% off for the holes of nine, which were mostly too light."}, "notes": ["A carrier's mass is the harmonic mean over directions.", "The distance to the next band is the least at one k-point, among the states within 0.1 eV of the edge.", "Coordinates of k are in the reciprocal axes of the conventional cell.", "The remaining notes are on the crystal's structure and ground state.", "The gap in r²SCAN is typically 20 to 30% too narrow, by our tests."], "caution": "The crystal's structure or ground state is in some doubt; see the notes after the results.", "structure": {"cell": {"a": 16.8, "b": 4.887, "c": 5.552, "beta": 90.51}, "sites": [["Ge", "4e", 0, 0.1832, 0.25], ["Nb", "8f", 0.1682, 0.2432, 0.6785], ["O", "8f", 0.0685, 0.0801, 0.6006], ["O", "8f", 0.142, 0.4567, 0.9356], ["O", "8f", 0.2183, 0.0633, 0.3496]], "relaxed_in": "r²SCAN", "starting_structure": "a calculated one from the Open Quantum Materials Database"}, "values": {"electron_mass_mₑ": 1.9, "electron_masses_by_direction_mₑ": {"along b": 1.7, "at 34° from the normal to the ab plane": 1.7, "at 34° from a": 2.7}, "electron_density_of_states_mass_mₑ": 4.4, "effective_density_of_conduction_states_at_300_K_per_cm3": 2.3e+20, "conduction_bottom_at": "near k = (0.98, 0.27, 0.16)", "distance_to_the_next_conduction_band_eV": 0.09, "hole_mass_mₑ": 1.7, "hole_masses_by_direction_mₑ": {"at 31° from the normal to the bc plane": 0.73, "at 31° from c": 3.6, "along b": 11}, "hole_density_of_states_mass_mₑ": 3.8, "effective_density_of_valence_states_at_300_K_per_cm3": 1.8e+20, "valence_top_at": "zone-boundary point k = (1, 0, 0)", "distance_to_the_next_valence_band_eV": 0.72}, "ground_state": {"method": "r²SCAN", "program": "dft", "energy_above_hull_meV_per_atom": 23, "magnetic_order": "none"}, "notes_on_the_results": {"notes": ["The remaining notes are on the crystal's structure and ground state.", "Another structure of this formula, one built by analogy with a form of SnNb₂O₆, in space group Cc, lies 6 meV per atom below the crystal."]}, "run_times": {"this_property": ["r²SCAN single point with band energies, 6 runs (18 atoms, 36 k-points): from 8 s (bands at 65 k-points) to 20 s (bands at 320 k-points) on 16 vCPUs, summing to 81 s.", "r²SCAN single point with band energies (18 atoms, 36 k-points, bands at 2 k-points): 8 s on 4 vCPUs (AMD EPYC).", "BoltzTraP2, band interpolation and Boltzmann transport (18 atoms, 5 bands, 660 irreducible k-points): 28 s on 4 vCPUs (AMD EPYC).", "Together these used 24 vCPU-minutes."]}}